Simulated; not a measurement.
{"formula": "Hf4TaN4", "space_group": "I4/m", "property": "orbital make-up of the electronic states", "method": {"name": "r²SCAN, with Löwdin's projections of the states", "program": "our DFT code", "known_error": "In our tests on 61 crystals, our DFT code and VASP agreed within 0.05 eV on a centre and 1 point on a share nine times in ten, but another choice of orbitals often changes a share by 10 to 60% of itself, and typically moves a centre by 0.1 eV, or by 0.3 for an early metal's d and 0.7 for a metal's p."}, "notes": ["Our DFT code projects the states on free atoms' orbitals, made orthogonal by Löwdin's method, and our own script averages over energy, so counts and shares are approximate.", "A shell's centre is the mean energy of the middle 80% of its filled states, over all its element's atoms, and its marks are the means around their 10% and 90% points. Its count includes its share of the bonds, so a formally empty shell has one too.", "What a shell has below the lowest energy that is counted, as in the 2s bands of N, O and F, is left out, so its count can be short.", "Energies are from the Fermi level, and states are counted down to −12 eV. A shell may have gaps between its marks, so its centre is a mean and needn't be a level. Weight in a distant band can pull a mark far out, and the centre too.", "Densities of states are of both spins, and are converged to about 5%, except beside narrow peaks and in dips. Those at the Fermi level are averaged over about 0.1 eV, so beside a steep edge they take in its tail.", "The rest of the states lies in shells that aren't named, such as most elements' outer s, or in no orbital, as between the atoms. Most metals' empty p shells aren't projected on, so their neighbours' counts and shares take in part of that weight.", "These states are calculated without spin–orbit coupling, which would split Hf 5d and Ta 5d."], "values": {"filled_shells": {"Hf 5d": {"electrons_per_atom": 2.5, "centre_eV": -3.9, "lower_mark_eV": -7.2, "upper_mark_eV": -0.6}, "Ta 5d": {"electrons_per_atom": 3.6, "centre_eV": -2.73, "lower_mark_eV": -6.6, "upper_mark_eV": -0.4}, "N 2p": {"electrons_per_atom": 4.1, "centre_eV": -5.76, "lower_mark_eV": -7.5, "upper_mark_eV": -3.9}}, "states_at_the_fermi_level_per_eV_per_atom": 0.27, "mean_states_per_eV_per_atom_in_ranges_from_the_fermi_level": {"−1.5 to 0 eV": 0.36, "−0.3 to 0 eV": 0.29, "0 to 0.3 eV": 0.23, "0 to 1.5 eV": 0.3}, "shares_at_the_fermi_level_percent": {"Hf 5d": 52, "Ta 5d": 28, "N 2p": 14, "the rest": 5}, "states_at_the_fermi_level_per_eV_per_atom_of_its_element": {"Hf 5d": 0.32, "Ta 5d": 0.68, "N 2p": 0.088}}, "structure": {"cell": {"a": 7.022, "c": 4.562}, "sites": [["Hf", "8h", 0.2009, 0.4005, 0], ["Ta", "2a", 0, 0, 0], ["N", "8h", 0.0981, 0.699, 0]], "relaxed_in": "r²SCAN", "starting_structure": "a calculated one from the Alexandria database"}, "ground_state": {"method": "r²SCAN", "program": "our DFT code", "energy_above_hull_meV_per_atom": 74, "magnetic_order": "none"}, "notes_on_the_results": {"notes": ["Within 1.5 eV of the Fermi level the density of states, per eV and atom and averaged over about 0.1 eV, is highest (0.52) at the upper end of that range. Within 1.5 eV of the Fermi level it is lowest (0.20) at +0.35 eV."]}, "run_times": {"this_property": ["Our DFT code, r²SCAN single point with density of states (9 atoms, 9×9×9 k-mesh, 17×17×17 k-mesh for the density of states): 35 s on 16 vCPUs (AMD EPYC)."]}}